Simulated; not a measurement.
{"fragment": "Sc(MeCp)3", "formula": "ScC18H21", "covered_by": "CH3CH(CH2)CH3*, 5 in the cell, or 2.5 a nm²", "abbreviations": {"CH3CH(CH2)CH3": "isobutyl, C4H9", "MeCp": "methylcyclopentadienyl, C6H7"}, "face": "Al₃Sc(111)", "about": "Part of a network of reactions for the thermal atomic layer deposition of Al3Sc on itself. The slab was cut from the crystal at rev-vdW-DF2's lattice (a = 4.094 Å), and is 7.3 Å thick, with its lowest 50% of atoms held and Al and Sc outermost. In rev-vdW-DF2 it had the lowest surface energy of 9 endings of 5 low-index faces that aren't polar, each in its smallest cell, at chemical potentials midway between those of the film's equilibria with its two neighbouring solids. In rev-vdW-DF2's tests of this slab with Cl, CO and an adatom, a finer k-mesh than the energies' moved an energy of adsorption by up to 0.03 eV (2.3%), a wider cell (where the site was the same) by 0.04 eV (2.8%), and more held layers by 0.11 eV (7.6%), where the percentages are of those energies' mean size.", "method": "Plane-wave PAW DFT in our DFT code. rev-vdW-DF2 made the structures and vibrations, from starts that learned potentials proposed, and r²SCAN+rVV10, optB88-vdW and RPBE are single points on those structures. optB88-vdW is close kin to rev-vdW-DF2, so their agreement shows little. RPBE has no dispersion, so it binds large fragments too weakly, to the slab and to each other. A star marks what is adsorbed. Energies are electronic, with no zero-point energy unless they say so. PET-MAD ran with D3 dispersion. The slab is Al84Sc28, with its lowest 56 atoms held, in a cell of 2.03 nm² by 30 Å, with a dipole correction. Its k-mesh is 2×2 shifted for structures and 2×2 shifted for energies, which are extrapolated from a Gaussian smearing of 0.2 eV. Each energy had a search for lower electronic states. rev-vdW-DF2's also tested for a magnet, and the other methods have spin only where it found one. In a bond or a structure the slab's atoms are marked (s) and the layer's (l), and z is from the slab's highest atom under the layer alone. Atoms count as bonded within 1.22 times the sum of their covalent radii plus 0.1 Å, and hollows of different stacking aren't told apart. Wavenumbers are with the slab held still, so by the reduced mass the stretch of a bond to one of its atoms is too low, by up to about half where that atom is much the lighter. The layer is held still too, so the stretch of a heavy atom's bond to one of its light atoms can be several times too low. The layer's copies are spectators, and whatever the equation names is added to them. Every structure has that same count, which stay whole on the slab but are arranged anew, and its energy is taken against the layer alone, as its own search arranged it, which needn't be the lowest way. What is added can squeeze the spectators into the rest of a small cell, which can cost more than on a wide face at this coverage. Only a metal atom that is added, bare or in a complex, may bond to spectators, and not if one of its ligands is their like. Any other bond to one counts as another species, and so as another step. Whether such a layer would form, or last at a process's temperature, isn't tested here.", "the_layer_alone_in_rev-vdW-DF2": {"copies_by_their_bonds": {"C to 1 Al and 1 Sc; H to 1 Sc": 5}}, "known_errors": ["Against 9 binding energies of H, O and small molecules on Ru, Rh and Ir, derived from measurements, the mean absolute error was 0.33 eV (29% of the mean size) in rev-vdW-DF2, 0.49 (43%) in r²SCAN+rVV10, 0.33 (29%) in optB88-vdW and 0.29 (25%) in RPBE. In rev-vdW-DF2, all of them were too strong. RPBE's error is mostly that of NH₃ and two alkanes, which it binds too weakly or not at all. In rev-vdW-DF2, 7 differences between them of over 0.2 eV (0.61 on average) were 25% off, and 100% had the right sign. So rev-vdW-DF2 missed our pass mark (0.2 eV and 25%, with differences under 50% off and 85% right in sign). Trends between faces are barely tested. No measured case had a halogen, a precursor or a large ligand, or was on Mo or a compound.", "In all 26 whole reactions that were checked against tabulated enthalpies (of metal halides, carbonyls and RuO₄), all four methods put the way from the gaseous precursor to the film too far uphill, by a mean 1.6 to 1.9 eV a molecule (47% to 57% of the mean size). Their spread doesn't show this error, and how it's shared among the steps is unknown.", "That check is of clean faces. Among spectators only two values were checked, water's binding among O on Ru and CO's barrier to burning among O on Rh (with 0.44 of a layer, against the measured 0.5), and the mean absolute error was 0.18 eV (20% of the mean size) in rev-vdW-DF2, 0.33 (37%) in r²SCAN+rVV10, 0.18 (21%) in optB88-vdW and 0.27 (30%) in RPBE. These are too few for a pass.", "A lower arrangement may exist. A fragment that is no step's reactant has seldom had such a start.", "Of 161 random states and tops on covered faces, a search twice as long from another seed found one lower by over 0.1 eV for 29 (18%), by 1.12 eV at most, and only a higher one for 25. It found one for 1 of the 2 that had none.", "In 14 random cases with no spin in the narrower cells, VASP's r²SCAN+rVV10 gave the saddles' heights over their two ends within 0.008 eV of this program's on average (1.0% of their mean size), and 0.04 eV at worst."], "search": "The learned potential PET-MAD relaxed 56 starts, and then 48 changes to the lowest. The starts brought the free molecule down onto the layer or into a hole in it, or took its poses from the clean face, so a lower form may lie behind a barrier. Another learned potential relaxed the lowest again. DFT relaxed 5 of the proposed structures.", "reaction": "Sc(MeCp)3(g) → Sc(MeCp)3*", "its_energy_eV": {"covered": {"rev-vdW-DF2": -1.61, "r²SCAN+rVV10": -1.6, "optB88-vdW": -1.91, "RPBE": 0.61, "range": "2.52 eV, 176% of their mean size (0.31 eV without RPBE)", "signs": "differ, but only by RPBE's"}, "clean": {"rev-vdW-DF2": -1.63, "r²SCAN+rVV10": -1.64, "optB88-vdW": -1.71, "RPBE": -0.14}}, "rise_from_the_clean_face_eV": {"rev-vdW-DF2": 0.02, "r²SCAN+rVV10": 0.04, "optB88-vdW": -0.21, "RPBE": 0.74, "range": "0.95 eV, 376% of their mean size (0.25 eV without RPBE)", "signs": "differ"}, "in_rev-vdW-DF2": {"bonded": "C to 1 Sc (×5)", "bonded_on_the_clean_face": "C to 1 Sc (×5)", "bonds_to_the_slab_Å": {"C19–Sc(s)": [2.65], "C20–Sc(s)": [2.57], "C22–Sc(s)": [2.51], "C24–Sc(s)": [2.5], "C26–Sc(s)": [2.58]}, "own_bonds_Å": {"Sc1–C6": 2.48, "C2–C6": 1.5, "Sc1–C7": 2.46, "C6–C7": 1.43, "Sc1–C9": 2.46, "C7–C9": 1.42, "Sc1–C11": 2.47, "C9–C11": 1.42, "Sc1–C13": 2.47, "C6–C13": 1.42, "C11–C13": 1.42, "C15–C19": 1.5, "C19–C20": 1.42, "Sc1–C22": 2.54, "C20–C22": 1.43, "Sc1–C24": 2.51, "C22–C24": 1.45, "C19–C26": 1.42, "C24–C26": 1.43, "Sc1–C32": 2.47, "C28–C32": 1.5, "Sc1–C33": 2.47, "C32–C33": 1.42, "Sc1–C35": 2.46, "C33–C35": 1.42, "Sc1–C37": 2.45, "C35–C37": 1.42, "Sc1–C39": 2.46, "C32–C39": 1.42, "C37–C39": 1.42}, "bader_charge_e": -0.23, "bader_charges_e": {"Sc1": 1.67, "C2": 0.04, "C6": -0.13, "C7": -0.15, "C9": -0.17, "C11": -0.16, "C13": -0.17, "C15": 0.01, "C19": -0.09, "C20": -0.16, "C22": -0.31, "C24": -0.32, "C26": -0.15, "C28": 0.03, "C32": -0.13, "C33": -0.16, "C35": -0.15, "C37": -0.17, "C39": -0.14}, "work_function_eV": {"the_layer_alone": 3.83, "with_it": 3.13}, "wavenumbers_cm-1": "31 35 37 51 60 66 70 79 87 99 115 123 134 157 167 172 188 195 240 261 268 277 300 324 326 327 332 355 377 409 561 596 602 604 606 611 623 624 627 687 698 764 772 774 794 798 803 822 832 839 840 843 867 898 918 922 926 959 961 965 985 1008 1010 1012 1013 1025 1029 1039 1043 1052 1057 1058 1209 1214 1220 1226 1235 1235 1323 1324 1342 1348 1361 1362 1366 1368 1378 1382 1398 1400 1420 1434 1434 1437 1451 1452 1473 1476 1481 2908 2936 2936 2963 2984 2985 2996 3011 3013 3043 3072 3082 3105 3114 3119 3119 3122 3134 3137 3141 3152", "to_the_nearest_spectators_Å": ["H10–H(l) 2.08", "H14–H(l) 2.28", "H21–H(l) 2.29"], "structure_Å": "Sc1 0.00 0.00 4.74; C2 1.39 2.75 6.48; H3 0.53 3.38 6.22; H4 1.21 2.31 7.46; H5 2.26 3.43 6.58; C6 1.66 1.71 5.43; C7 2.25 0.43 5.64; H8 2.54 0.02 6.60; C9 2.42 -0.20 4.38; H10 2.85 -1.19 4.20; C11 1.95 0.69 3.38; H12 1.95 0.51 2.31; C13 1.47 1.86 4.03; H14 1.05 2.73 3.53; C15 -4.26 -1.78 3.04; H16 -4.36 -1.83 4.14; H17 -4.42 -2.79 2.63; H18 -5.07 -1.13 2.66; C19 -2.91 -1.24 2.68; C20 -1.71 -1.99 2.59; H21 -1.66 -3.08 2.68; C22 -0.60 -1.10 2.53; H23 0.44 -1.38 2.34; C24 -1.14 0.25 2.52; H25 -0.58 1.17 2.32; C26 -2.56 0.13 2.60; H27 -3.26 0.97 2.68; C28 0.30 -2.76 6.87; H29 0.25 -3.47 6.03; H30 -0.07 -3.29 7.76; H31 1.35 -2.51 7.04; C32 -0.53 -1.54 6.60; C33 -1.69 -1.48 5.77; H34 -2.10 -2.31 5.20; C35 -2.21 -0.16 5.81; H36 -3.09 0.20 5.29; C37 -1.38 0.61 6.67; H38 -1.51 1.66 6.92; C39 -0.36 -0.25 7.16; H40 0.43 0.04 7.85; Sc(s) -1.77 -0.78 0.33; H(l) 4.35 -2.60 4.45; H(l) 1.15 4.88 4.27; H(l) 0.38 -3.97 2.11"}, "run_times": ["a search for a fragment's layers with the learned potential PET-MAD (268 atoms): 8,080 s on 16 vCPUs (Intel Xeon).", "anneals by molecular dynamics, and relaxations with a learned potential, and not DFT (177 atoms): 40 s on one shared H100.", "relaxations with a learned potential, and not DFT, 2 runs (177 to 217 atoms): 1 to 7 s each on one shared H100.", "rev-vdW-DF2 relaxation of a slab in our DFT code, 10 runs (177 to 217 atoms): 186 to 2,315 s each on 16 vCPUs (AMD EPYC, Intel Xeon).", "rev-vdW-DF2 single point on a slab in our DFT code, with a search for lower electronic states, 4 runs (177 to 217 atoms): 55 to 343 s each on 16 vCPUs (AMD EPYC, Intel Xeon).", "a search for a fragment's poses with the learned potential PET-MAD (152 atoms): 3,182 s on 16 vCPUs (AMD EPYC).", "a search for a fragment's poses among spectators with the learned potential PET-MAD (217 atoms): 1,281 s on 16 vCPUs (AMD EPYC).", "r²SCAN+rVV10 single point on a slab in our DFT code, with a search for lower electronic states, 2 runs (177 to 217 atoms): 316 to 535 s each on 16 vCPUs (Intel Xeon).", "optB88-vdW single point on a slab in our DFT code, with a search for lower electronic states, 2 runs (177 to 217 atoms): 42 to 59 s each on 16 vCPUs (AMD EPYC).", "RPBE single point on a slab in our DFT code, with a search for lower electronic states, 2 runs (177 to 217 atoms): 44 to 49 s each on 16 vCPUs (AMD EPYC, Intel Xeon).", "rev-vdW-DF2 force constants of an adsorbate by finite differences in our DFT code, 7 runs (217 atoms): 1,052 to 2,575 s each on 16 vCPUs (AMD EPYC, Intel Xeon)."]}